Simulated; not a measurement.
{"formula": "SrTi2O5", "space_group": "Cmcm", "property": "infrared spectrum", "method": {"name": "r²SCAN, from the harmonic vibrations at Γ and the Born charges", "program": "dft", "known_error": "In our tests of r²SCAN on 200 measured infrared and Raman lines of 41 crystals, half of the frequencies were within 1.6% and nine in ten within 7%, soft ones worst, but no intensity was compared with a measurement."}, "notes": ["By symmetry, the optical modes are 8Ag + 5B1g + 3B2g + 8B3g, seen in Raman spectra alone; 7B1u + 7B2u + 4B3u, seen in infrared spectra alone; and 3Au, seen in neither.", "Only a few kinds of bond are examined in naming a mode's motion, so it may also stretch others.", "The lines are at their harmonic, transverse frequencies. Stability away from Γ wasn't calculated. Intensities are areas, averaged over directions and for a mole of the formula as it's written. A relative one has the largest as 100, and is null where symmetry forbids the line. Brackets give the direction of the field that is absorbed. Only the main shares of the kinetic energy are given.", "The remaining notes are on the crystal's structure and ground state.", "The gap in r²SCAN is typically 20 to 30% too narrow, by our tests."], "caution": "The crystal's structure or ground state is in some doubt; see the notes after the results.", "structure": {"cell": {"a": 3.873, "b": 10.052, "c": 10.027}, "sites": [["Sr", "4c", 0, 0.0734, 0.25], ["Ti", "8f", 0, 0.3614, 0.059], ["O", "4c", 0, 0.3181, 0.25], ["O", "8f", 0, 0.1734, 0.5327], ["O", "8f", 0, 0.4581, 0.6104]], "relaxed_in": "r²SCAN", "starting_structure": "a calculated one from the Alexandria database"}, "values": {"infrared_active_lines": 18, "strongest_line_cm-1": 211, "its_intensity_km_per_mol": 3030, "total_intensity_km_per_mol": 13319, "highest_polar_longitudinal_frequency_cm-1": 757, "lines": [{"frequency_cm-1": 78, "symmetry": "B1g", "relative_intensity": null, "raman_active": true, "kinetic_energy": "Sr 57%, Ti 23%, O 20%"}, {"frequency_cm-1": 104, "symmetry": "B1u (∥ c)", "relative_intensity": 26, "raman_active": false, "kinetic_energy": "O 71%, Ti 15%"}, {"frequency_cm-1": 110, "symmetry": "Ag", "relative_intensity": null, "raman_active": true, "kinetic_energy": "Sr 95%"}, {"frequency_cm-1": 130, "symmetry": "Au", "relative_intensity": null, "raman_active": false, "kinetic_energy": "Ti 95%"}, {"frequency_cm-1": 131, "symmetry": "B2g", "relative_intensity": null, "raman_active": true, "kinetic_energy": "Ti 99%"}, {"frequency_cm-1": 132, "symmetry": "B1u (∥ c)", "relative_intensity": 64, "raman_active": false, "kinetic_energy": "Ti 60%, O 35%", "motion": "stretches Ti–O"}, {"frequency_cm-1": 138, "symmetry": "B3g", "relative_intensity": null, "raman_active": true, "kinetic_energy": "Sr 92%"}, {"frequency_cm-1": 139, "symmetry": "B1g", "relative_intensity": null, "raman_active": true, "kinetic_energy": "Ti 73%, Sr 16%"}, {"frequency_cm-1": 144, "symmetry": "B2u (∥ b)", "relative_intensity": 10, "raman_active": false, "kinetic_energy": "Sr 63%, O 27%"}, {"frequency_cm-1": 164, "symmetry": "B3u (∥ a)", "relative_intensity": 19, "raman_active": false, "kinetic_energy": "Ti 49%, Sr 46%"}, {"frequency_cm-1": 174, "symmetry": "B3g", "relative_intensity": null, "raman_active": true, "kinetic_energy": "Ti 55%, O 44%"}, {"frequency_cm-1": 179, "symmetry": "B1u (∥ c)", "relative_intensity": 8, "raman_active": false, "kinetic_energy": "Sr 42%, Ti 30%, O 28%"}, {"frequency_cm-1": 211, "symmetry": "B3u (∥ a)", "relative_intensity": 100, "raman_active": false, "kinetic_energy": "O 77%", "motion": "stretches Ti–O"}, {"frequency_cm-1": 216, "symmetry": "B2u (∥ b)", "relative_intensity": 5, "raman_active": false, "kinetic_energy": "O 54%, Ti 46%"}, {"frequency_cm-1": 226, "symmetry": "Ag", "relative_intensity": null, "raman_active": true, "kinetic_energy": "O 71%, Ti 28%"}, {"frequency_cm-1": 243, "symmetry": "B1g", "relative_intensity": null, "raman_active": true, "kinetic_energy": "O 84%"}, {"frequency_cm-1": 264, "symmetry": "Au", "relative_intensity": null, "raman_active": false, "kinetic_energy": "O 95%", "motion": "stretches Ti–O"}, {"frequency_cm-1": 265, "symmetry": "B3g", "relative_intensity": null, "raman_active": true, "kinetic_energy": "O 62%, Ti 35%"}, {"frequency_cm-1": 274, "symmetry": "Ag", "relative_intensity": null, "raman_active": true, "kinetic_energy": "O 61%, Ti 39%"}, {"frequency_cm-1": 307, "symmetry": "B2u (∥ b)", "relative_intensity": 66, "raman_active": false, "kinetic_energy": "O 56%, Ti 41%", "motion": "stretches Ti–O"}, {"frequency_cm-1": 316, "symmetry": "B3u (∥ a)", "relative_intensity": 43, "raman_active": false, "kinetic_energy": "O 91%"}, {"frequency_cm-1": 329, "symmetry": "Ag", "relative_intensity": null, "raman_active": true, "kinetic_energy": "O 53%, Ti 44%"}, {"frequency_cm-1": 332, "symmetry": "B1u (∥ c)", "relative_intensity": 11, "raman_active": false, "kinetic_energy": "O 66%, Ti 29%", "motion": "stretches Ti–O"}, {"frequency_cm-1": 349, "symmetry": "B2u (∥ b)", "relative_intensity": 16, "raman_active": false, "kinetic_energy": "O 88%"}, {"frequency_cm-1": 352, "symmetry": "B3g", "relative_intensity": null, "raman_active": true, "kinetic_energy": "Ti 68%, O 29%", "motion": "stretches Ti–O"}, {"frequency_cm-1": 358, "symmetry": "B2g", "relative_intensity": null, "raman_active": true, "kinetic_energy": "O 99%"}, {"frequency_cm-1": 371, "symmetry": "B1g", "relative_intensity": null, "raman_active": true, "kinetic_energy": "O 85%"}, {"frequency_cm-1": 404, "symmetry": "B1u (∥ c)", "relative_intensity": 28, "raman_active": false, "kinetic_energy": "O 95%"}, {"frequency_cm-1": 406, "symmetry": "Ag", "relative_intensity": null, "raman_active": true, "kinetic_energy": "O 50%, Ti 50%"}, {"frequency_cm-1": 442, "symmetry": "B2u (∥ b)", "relative_intensity": 4, "raman_active": false, "kinetic_energy": "O 83%, Ti 17%"}, {"frequency_cm-1": 450, "symmetry": "B3g", "relative_intensity": null, "raman_active": true, "kinetic_energy": "O 93%"}, {"frequency_cm-1": 454, "symmetry": "B3u (∥ a)", "relative_intensity": 0, "raman_active": false, "kinetic_energy": "O 95%"}, {"frequency_cm-1": 455, "symmetry": "Au", "relative_intensity": null, "raman_active": false, "kinetic_energy": "O 100%"}, {"frequency_cm-1": 479, "symmetry": "Ag", "relative_intensity": null, "raman_active": true, "kinetic_energy": "O 70%, Ti 30%"}, {"frequency_cm-1": 480, "symmetry": "B3g", "relative_intensity": null, "raman_active": true, "kinetic_energy": "O 82%, Ti 17%"}, {"frequency_cm-1": 497, "symmetry": "B1u (∥ c)", "relative_intensity": 15, "raman_active": false, "kinetic_energy": "O 76%, Ti 24%", "motion": "stretches Ti–O"}, {"frequency_cm-1": 509, "symmetry": "Ag", "relative_intensity": null, "raman_active": true, "kinetic_energy": "O 98%"}, {"frequency_cm-1": 554, "symmetry": "B2g", "relative_intensity": null, "raman_active": true, "kinetic_energy": "O 100%", "motion": "stretches Ti–O"}, {"frequency_cm-1": 557, "symmetry": "B1g", "relative_intensity": null, "raman_active": true, "kinetic_energy": "O 100%", "motion": "stretches Ti–O"}, {"frequency_cm-1": 588, "symmetry": "B3g", "relative_intensity": null, "raman_active": true, "kinetic_energy": "O 93%", "motion": "stretches Ti–O"}, {"frequency_cm-1": 613, "symmetry": "B2u (∥ b)", "relative_intensity": 20, "raman_active": false, "kinetic_energy": "O 90%", "motion": "stretches Ti–O"}, {"frequency_cm-1": 664, "symmetry": "B1u (∥ c)", "relative_intensity": 2, "raman_active": false, "kinetic_energy": "O 98%", "motion": "stretches Ti–O"}, {"frequency_cm-1": 687, "symmetry": "B2u (∥ b)", "relative_intensity": 0, "raman_active": false, "kinetic_energy": "O 71%, Ti 29%", "motion": "stretches Ti–O"}, {"frequency_cm-1": 718, "symmetry": "Ag", "relative_intensity": null, "raman_active": true, "kinetic_energy": "O 94%", "motion": "stretches Ti–O"}, {"frequency_cm-1": 728, "symmetry": "B3g", "relative_intensity": null, "raman_active": true, "kinetic_energy": "O 94%", "motion": "stretches Ti–O"}]}, "ground_state": {"method": "r²SCAN", "program": "dft", "energy_above_hull_meV_per_atom": 65, "magnetic_order": "none"}, "notes_on_the_results": {"notes": ["The Born charges, as means over directions and each element's atoms, are 2.62 for Sr, 5.73 for Ti and −2.82 for O. A line's dipole needn't follow from the mean Born charges, since their principal values run from −5.73 to −1.29 for O.", "The remaining notes are on the crystal's structure and ground state.", "Another structure of this formula, one built by analogy with a form of BaTi₂O₅, in space group C2, lies 53 meV per atom below the crystal."]}, "run_times": {"this_property": ["r²SCAN DFPT Γ-point phonons, permittivity and Born charges with their ground state (16 atoms, 80 k-points, further k-points of its own for the field's response): 5 s on one H100 GPU."]}}